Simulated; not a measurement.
{"formula": "Na2ScGaBr6", "space_group": "R3", "property": "orbital make-up of the electronic states", "method": {"name": "r²SCAN+rVV10, with Löwdin's projections of the states", "program": "our DFT code", "known_error": "In our tests on 61 crystals, our DFT code and VASP agreed within 0.05 eV on a centre and 1 point on a share nine times in ten, but another choice of orbitals often changes a share by 10 to 60% of itself, and typically moves a centre by 0.1 eV, or by 0.3 for an early metal's d and 0.7 for a metal's p."}, "notes": ["Our DFT code projects the states on free atoms' orbitals, made orthogonal by Löwdin's method, and our own script averages over energy, so counts and shares are approximate.", "A shell's centre is the mean energy of the middle 80% of its filled states, over all its element's atoms, and its marks are the means around their 10% and 90% points. Its count includes its share of the bonds, so a formally empty shell has one too.", "Energies are from the valence-band top, and states are counted down to −17 eV. A shell may have gaps between its marks, so its centre is a mean and needn't be a level. Weight in a distant band can pull a mark far out, and the centre too.", "The shares of the highest filled and the lowest empty state are means over any states that are degenerate with them. Those within 0.3 eV can differ, since a flatter band nearby can outweigh that state.", "The rest of the states lies in shells that aren't named, such as most elements' outer s, or in no orbital, as between the atoms. Most metals' empty p shells aren't projected on, so their neighbours' counts and shares take in part of that weight.", "The d shell of Sc is wide enough to take in part of the neighbours' states, so its weight in the filled states can be too high.", "These states are calculated without spin–orbit coupling, which would split Br 4p.", "The remaining notes are on the crystal's structure and ground state.", "The gap of a halide in r²SCAN+rVV10 is typically 25 to 35% too narrow, by our tests."], "values": {"filled_shells": {"Sc 3d": {"electrons_per_atom": 1.5, "centre_eV": null, "lower_mark_eV": null, "upper_mark_eV": -1.5}, "Ga 4s": {"electrons_per_atom": 1.9, "centre_eV": -2.86, "lower_mark_eV": -4.9, "upper_mark_eV": -0.1}, "Ga 4p": {"electrons_per_atom": 0.9, "centre_eV": null, "lower_mark_eV": null, "upper_mark_eV": -1.6}, "Br 4p": {"electrons_per_atom": 5.5, "centre_eV": -2.22, "lower_mark_eV": -3.5, "upper_mark_eV": -1.2}}, "shares_within_0.3_eV_of_the_valence_band_top_percent": {"Br 4p": 56, "Ga 4s": 37, "Sc 3d": 4, "Ga 4p": 1, "the rest": 3}, "shares_within_0.3_eV_of_the_conduction_band_bottom_percent": {"Sc 3d": 86, "Br 4p": 8, "Ga 4p": 3, "the rest": 3}, "shares_of_the_highest_filled_state_percent": {"Br 4p": 56, "Ga 4s": 40, "Sc 3d": 1, "Ga 4p": 1, "the rest": 3}, "shares_of_the_lowest_empty_state_percent": {"Sc 3d": 83, "Ga 4p": 10, "Br 4p": 3, "the rest": 4}}, "structure": {"cell": {"a": 7.207, "c": 19.712}, "sites": [["Na", "3a", 0, 0, 0], ["Na", "3a", 0, 0, 0.485], ["Sc", "3a", 0, 0, 0.6773], ["Ga", "3a", 0, 0, 0.1908], ["Br", "9b", 0.0106, 0.7113, 0.5936], ["Br", "9b", 0.0121, 0.3117, 0.7506]], "relaxed_in": "r²SCAN+rVV10", "starting_structure": "a calculated one from the Alexandria database"}, "ground_state": {"method": "r²SCAN+rVV10", "program": "our DFT code", "energy_above_hull_meV_per_atom": 64, "magnetic_order": "none"}, "notes_on_the_results": {"notes": ["Part of Sc 3d lies far down, among the s bands, which pull its lower mark down to −9.3 eV, and can pull its centre too, which comes out at −2.83 eV, so neither is given as a value.", "Part of Ga 4p lies far down, among the s bands, which pull its lower mark down to −14.4 eV, and can pull its centre too, which comes out at −4.52 eV, so neither is given as a value."]}, "run_times": {"this_property": ["Our DFT code, r²SCAN+rVV10 single point with density of states (10 atoms, 5×5×5 k-mesh, 10×10×10 k-mesh for the density of states): 61 s on 16 vCPUs (Intel Xeon)."]}}